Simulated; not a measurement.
{"formula": "PdPt2Br6", "space_group": "C2/c", "property": "electric field gradients and quadrupole couplings", "method": {"name": "r²SCAN+rVV10", "program": "dft", "known_error": "In our tests on 74 crystals, 83 quadrupole couplings of various elements lay typically 10% from the measured ones, and within 25% four times in five, though small ones can be far off."}, "notes": ["The gradients are for atoms at rest. Vzz is the tensor's principal value of largest size. A coupling is the size of eQVzz/h, for the isotope's tabulated quadrupole moment Q (Stone, IAEA, INDC(NDS)-0833, 2021). A site's number counts its element's sites in the structure's order.", "Spin–orbit coupling is left out, which can move the gradients at and beside Pt. In our tests it moved some heavy elements' by next to nothing, and Bi's in Bi₂Se₃ by over half."], "caution": "Some of these results are doubtful; see the notes after them.", "values": {"sites": {"Pd": {"Vzz_1e21_V_per_m2": null}, "Pt": {"Vzz_1e21_V_per_m2": null}, "Br1": {"Vzz_1e21_V_per_m2": -43.7, "asymmetry": 0.45, "Vzz_axis": "at 90° to its shortest bond (to Pt)", "isotope": "79Br", "quadrupole_coupling_size_MHz": 326, "highest_NQR_line_MHz": 169}, "Br2": {"Vzz_1e21_V_per_m2": -43.7, "asymmetry": 0.37, "Vzz_axis": "at 90° to its shortest bond (to Pt)", "isotope": "79Br", "quadrupole_coupling_size_MHz": 326, "highest_NQR_line_MHz": 167}, "Br3": {"Vzz_1e21_V_per_m2": -41.0, "asymmetry": 0.87, "Vzz_axis": "at 89° to its shortest bond (to Pt)", "isotope": "79Br", "quadrupole_coupling_size_MHz": 306, "highest_NQR_line_MHz": 171}}}, "structure": {"cell": {"a": 10.958, "b": 11.734, "c": 7.905, "beta": 106.16}, "sites": [["Pd", "4e", 0, 0.1531, 0.25], ["Pt", "8f", 0.1005, 0.3794, 0.5939], ["Br", "8f", 0.096, 0.1717, 0.5688], ["Br", "8f", 0.108, 0.4133, 0.1141], ["Br", "8f", 0.2019, 0.1319, 0.1735]], "relaxed_in": "r²SCAN+rVV10", "starting_structure": "a calculated one from the Alexandria database"}, "ground_state": {"method": "r²SCAN+rVV10", "program": "dft", "energy_above_hull_meV_per_atom": 60, "magnetic_order": "none"}, "notes_on_the_results": {"notes": ["In 10²¹ V/m², Vzz comes out as −16.7 (asymmetry 0.17) at Pd and −19.0 (asymmetry 0.25) at Pt. That isn't given as a value, since it's what is left of large parts that cancel, on which our codes have disagreed.", "By Löwdin's projections, Br1's p orbital along the axis of Vzz holds 1.97 electrons, and the two across it 1.62 each on average; Br2's p orbital along the axis of Vzz holds 1.96 electrons, and the two across it 1.60 each on average; Br3's p orbital along the axis of Vzz holds 1.96 electrons, and the two across it 1.62 each on average. These counts move charge from anions to cations, so they compare only between sites with like neighbours, and to about 0.03 electron. In our tests such counts followed large changes of a gradient, but not always those of about 10%.", "Where the asymmetry is near 1, Vzz's sign and axis say little.", "The remaining notes are on the crystal's structure and ground state.", "The crystal's relaxation moved far from the starting structure.", "In our tests on compounds of Rh, Ir, Pd, Pt or Au with oxygen or a halogen, so narrow a gap in r²SCAN+rVV10 was typically 45 to 65% narrower than HSE06's, which may itself be too wide."]}, "run_times": {"this_property": ["r²SCAN+rVV10 single point with electric field gradients (18 atoms, 80 k-points): 13 s on 16 vCPUs (Intel Xeon).", "r²SCAN+rVV10 single point (18 atoms, 80 k-points): 31 s on 16 vCPUs (Intel Xeon).", "Together these used 12 vCPU-minutes."]}}